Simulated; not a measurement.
{"formula": "Cs2GeTe3", "space_group": "C2/m", "property": "electric field gradients and quadrupole couplings", "method": {"name": "r²SCAN+rVV10", "program": "dft", "known_error": "In our tests on 74 crystals, 83 quadrupole couplings of various elements lay typically 10% from the measured ones, and within 25% four times in five, though small ones can be far off."}, "notes": ["The gradients are for atoms at rest. Vzz is the tensor's principal value of largest size. A coupling is the size of eQVzz/h, for the isotope's tabulated quadrupole moment Q (Stone, IAEA, INDC(NDS)-0833, 2021). A site's number counts its element's sites in the structure's order.", "Spin–orbit coupling is left out, which can move the gradients at and beside Te. In our tests it moved some heavy elements' by next to nothing, and Bi's in Bi₂Se₃ by over half.", "The remaining notes are on the crystal's structure and ground state.", "Without spin–orbit coupling, a narrow gap in r²SCAN+rVV10 of a compound of Sb, Te, Hg or Tl can be too wide as well as too narrow."], "values": {"sites": {"Cs1": {"Vzz_1e21_V_per_m2": 6.21, "asymmetry": 0.16, "Vzz_axis": "at 44° to its shortest bond (to Te)", "isotope": "133Cs", "quadrupole_coupling_size_MHz": 0.515, "highest_NQR_line_MHz": 0.11}, "Cs2": {"Vzz_1e21_V_per_m2": 6.69, "asymmetry": 0.31, "Vzz_axis": "at 55° to its shortest bond (to Te)", "isotope": "133Cs", "quadrupole_coupling_size_MHz": 0.555, "highest_NQR_line_MHz": 0.118}, "Ge": {"Vzz_1e21_V_per_m2": -6.97, "asymmetry": 0.75, "isotope": "73Ge", "quadrupole_coupling_size_MHz": 33.0, "highest_NQR_line_MHz": 5.25}, "Te1": {"Vzz_1e21_V_per_m2": -54.0, "asymmetry": 0.5}, "Te2": {"Vzz_1e21_V_per_m2": 63.4, "asymmetry": 0.13}, "Te3": {"Vzz_1e21_V_per_m2": 67.4, "asymmetry": 0.08}}}, "structure": {"cell": {"a": 14.69, "b": 7.799, "c": 10.816, "beta": 121.53}, "sites": [["Cs", "4i", 0.0936, 0, 0.367], ["Cs", "4i", 0.2975, 0, 0.1671], ["Ge", "4i", 0.3848, 0, 0.8127], ["Te", "4g", 0, 0.2516, 0], ["Te", "4i", 0.1974, 0, 0.7666], ["Te", "4i", 0.4017, 0, 0.5915]], "relaxed_in": "r²SCAN+rVV10", "starting_structure": "a calculated one, made by putting other elements into a structure from the Materials Project or the Crystallography Open Database and relaxing it with the learned potential PET-OMat"}, "ground_state": {"method": "r²SCAN+rVV10", "program": "dft", "energy_above_hull_meV_per_atom": 14, "magnetic_order": "none"}, "run_times": {"this_property": ["r²SCAN+rVV10 single point with electric field gradients (12 atoms, 72 k-points): 7 s on 16 vCPUs (AMD EPYC)."]}}